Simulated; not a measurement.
{"formula": "NaCuTiSe3", "space_group": "P2_1/m", "property": "spin–orbit splittings at the band edges", "method": {"name": "r²SCAN with spin–orbit coupling", "program": "dft", "known_error": "In our tests on 11 semiconductors with no atom heavier than tellurium, r²SCAN's split-off energies were typically 5% under the measured ones (in Carrier and Wei, arXiv:cond-mat/0403409), while its gaps are usually too narrow, and its spin splittings have had only one test against measurement (Sakano et al., arXiv:1205.3005)."}, "notes": ["The bands, and so the gap, were made self-consistent with spin–orbit coupling, with no atom moved.", "The crystal has an inversion, which with time reversal keeps every level twofold, so no band's spins are split.", "Coordinates of k are in the reciprocal axes of the conventional cell.", "The remaining notes are on the crystal's structure and ground state.", "r²SCAN puts Cu's and Ag's filled d levels too high, so such a compound's gap is typically 0.6 to 1.1 eV too narrow, and can close."], "structure": {"cell": {"a": 7.67, "b": 3.716, "c": 9.302, "beta": 108.53}, "sites": [["Na", "2e", 0.2451, 0.25, 0.2802], ["Cu", "2e", 0.081, 0.25, 0.5977], ["Ti", "2e", 0.6917, 0.25, 0.1712], ["Se", "2e", 0.0887, 0.25, 0.8543], ["Se", "2e", 0.559, 0.25, 0.8673], ["Se", "2e", 0.7405, 0.25, 0.4508]], "relaxed_in": "r²SCAN", "starting_structure": "a calculated one from the Alexandria database"}, "values": {"r²SCAN_gap_without_the_coupling_eV": 0.12, "r²SCAN_gap_with_the_coupling_eV": 0.11, "valence_top_at": "Γ", "conduction_bottom_at": "zone-boundary point k = (0, 0, 0.5)", "valence_spin_splitting_meV": 0, "valence_spin_splitting_coefficient_α_eV_Å": 0, "conduction_spin_splitting_meV": 0, "conduction_spin_splitting_coefficient_α_eV_Å": 0}, "ground_state": {"method": "r²SCAN", "program": "dft", "energy_above_hull_meV_per_atom": 0, "magnetic_order": "none"}, "notes_on_the_results": {"notes": ["Without the coupling, neither edge is a threefold level that lies clear of the other bands, so no split-off energy is given."]}, "run_times": {"this_property": ["r²SCAN+SOC single point with band energies (12 atoms, 60 k-points, with a search for the band edges over many further k-points): 20 s on 16 vCPUs (Intel Xeon)."]}}